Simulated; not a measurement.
{"formula": "La3FeAlS7", "space_group": "P6_3", "property": "surface energy and band edges", "of": {"face": "(1 1 -2 0)", "termination": "La, with La at 0.58 Å beneath it as cut"}, "method": {"name": "r²SCAN on a slab, with HSE06 for the band edges that are marked so", "program": "dft", "known_error": "Magnets with a gap are untested, and on ten faces of other crystals ionisation energies were on average 0.8 eV too low in r²SCAN and 0.4 eV off in HSE06, and up to 1.7 and 1.1 too low."}, "notes": ["The slab was started in the crystal's magnetic order, and no other was tried at the face.", "The moments are sizes, for each element's outermost atoms, however deep those lie. Each is within a sphere whose radius is about 0.4 of its atom's shortest bond, so a change in that bond at the face changes the value by that alone.", "The cut isn't flat, but goes round some atoms.", "The cut breaks 14.8 La–S (2.89 to 3.57 Å) bonds per nm², for the two new faces together.", "The slab's atoms weren't shaken in DFT, so any distortion that orders the orbitals at the face may have been missed. In our tests with a U on six faces whose ions have a choice of orbitals, shaking lowered two surface energies, by 12 and 23%.", "The slab is bare and stoichiometric. A learned potential (PET-OMat) chose its cut and starting positions, from which r²SCAN relaxed it, with its middle held. A reconstruction may have been missed.", "The remaining notes are on the crystal's structure and ground state.", "r²SCAN can choose the wrong magnetic order, or give one to a crystal that really has none."], "caution": "The crystal's structure or ground state is in some doubt; see the notes after the results.", "structure": {"cell": {"a": 10.193, "c": 6.088}, "sites": [["La", "6c", 0.1406, 0.3738, 0], ["Fe", "2a", 0, 0, 0.2927], ["Al", "2b", "1/3", "2/3", 0.4209], ["S", "2b", "1/3", "2/3", 0.7849], ["S", "6c", 0.0871, 0.2284, 0.5481], ["S", "6c", 0.1014, 0.5815, 0.2764]], "relaxed_in": "r²SCAN", "starting_structure": "a calculated one from the Materials Project", "slab": {"atoms": 144, "thickness_A": 30.4, "surface_cell": {"a": 6.09, "b": 17.75, "gamma": 90.0}}}, "values": {"surface_energy_J_per_m2": 0.76, "ionisation_energy_eV": 3.43, "electron_affinity_eV": 2.64, "ionisation_energy_hse06_eV": 4.38, "electron_affinity_hse06_eV": 1.74, "gap_at_face_eV": 0.78, "tensile_surface_stress_averaged_over_directions_N_per_m": 0.3, "outer_atoms_move_out_from_slab_middle_A": {"La": -0.39}, "moment_within_spheres_of_topmost_atoms_μB": {"Fe": 3.27}, "their_moment_within_spheres_in_the_crystal_μB": {"Fe": 3.36}}, "ground_state": {"method": "r²SCAN", "program": "dft", "energy_above_hull_meV_per_atom": 0, "magnetic_order": "antiferromagnetic", "kind_of_order_is_decided_in_this_method": false}, "notes_on_the_results": {"notes": ["The remaining notes are on the crystal's structure and ground state.", "The magnetic order is undecided, since the states that were compared may fill their orbitals differently.", "A distortion to a lower symmetry strains the crystal by up to 0.6% and shifts atoms by up to 0.04 Å, which is averaged out in the structure that is given.", "Without a U, the gap in r²SCAN of a compound with moments on an open d shell can be several times too narrow."]}, "run_times": {"this_property": ["The learned potential PET-OMat, first guess at the structure, which DFT may not use (48 atoms): 12 s on 4 vCPUs (AMD EPYC).", "The learned potential PET-OMat, screening and relaxations of candidate slabs, 6 runs: from 8 s (at most 96 atoms) to 9.4 min (at most 200 atoms, 7 faces) on 16 vCPUs (AMD EPYC), summing to 21 min.", "r²SCAN single point, 3 runs (spin-polarised): from 6.3 min (48 atoms, 264 k-points) to 20 min (240 atoms, 4 k-points, cell with vacuum) on 32 vCPUs, summing to 43 min.", "r²SCAN single point, 11 runs (spin-polarised): from 66 s (48 atoms, 6 k-points, cell with vacuum) to 17 min (144 atoms, 10 k-points, cell with vacuum) on 16 vCPUs (AMD EPYC), summing to 59 min.", "r²SCAN single point, out of memory (240 atoms, 16 k-points, spin-polarised, cell with vacuum): 21 s on 16 vCPUs (AMD EPYC).", "r²SCAN relaxation in a fixed cell, 3 runs (spin-polarised, cell with vacuum): from 3.8 min (48 atoms, 12 k-points, 7 steps) to 14 min (96 atoms, 8 k-points, 9 steps) on 16 vCPUs (AMD EPYC), summing to 28 min.", "r²SCAN relaxation in a fixed cell (144 atoms, 8 k-points, spin-polarised, cell with vacuum, 6 steps): 14 min on 32 vCPUs (AMD EPYC).", "r²SCAN single point with band energies, 4 runs (spin-polarised): from 19 s (24 atoms, 12 k-points, bands at 1 k-point) to 28 min (144 atoms, 10 k-points, bands at 17 k-points, cell with vacuum) on 16 vCPUs (AMD EPYC), summing to 38 min.", "HSE06 single point with band energies (24 atoms, 12 k-points, bands at 2 k-points, spin-polarised): 3.3 min on 16 vCPUs (AMD EPYC).", "HSE06 single point (48 atoms, 6 k-points, spin-polarised, cell with vacuum): 9.7 min on 16 vCPUs (AMD EPYC).", "HSE06 single point (96 atoms, 3 k-points, spin-polarised, cell with vacuum): 19 min on 32 vCPUs (Intel Xeon).", "Together these used 83 vCPU-hours.", "These runs were for 4 cuts of its faces together."]}}